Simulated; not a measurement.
{"property": "capture of carriers at a defect's level", "host": "wurtzite GaN", "formula": "GaN", "space_group": "P6_3mc", "defect": "O on a site of N next to an interstitial F", "symbol": "O_N–F_i", "level": "(+2/+1)", "series": ["Capture at the levels of O_N–F_i in wurtzite GaN", "Capture at the (+2/+1) level of O_N in wurtzite GaN, alone and with a neighbouring defect", "Capture at the (+2/+1) level of F_i in wurtzite GaN, alone and with a neighbouring defect"], "method": "Every value is calculated by DFT, and not measured, in our plane-wave PAW DFT code. Each is under its method's name: the screened hybrid HSE06; DD-r²SCAN, which is r²SCAN with a share of 1/ε∞ = 0.184 of unscreened exact exchange; the middle-range hybrid HISS; or plain r²SCAN, whose gap is too narrow. The cell has 156 sites, on r²SCAN's lattice, with one mean-value k-point and smooth cutoffs centred on 510 eV (HSE06 and HISS) and 570 eV (DD-r²SCAN and r²SCAN). Each charge's start came from a search of many sites, shapes and spins in r²SCAN and HSE06, on an earlier build. HSE06 relaxed those starts. To find two states that a downhill path joins, one charge's structure is then given the other charge and relaxed. Each method relaxed both states at those spins, and followed each along the line through the minima, with closed shells kept unpolarised. Lower electronic states were searched for at both minima's structures, and not at the other points. The points take a looser SCF tolerance than the default, which moved a test's energy by under 0.2 meV. Where the carrier leaves its orbital on the defect, the difference of the two curves is extended as a straight line. Levels have Kumagai and Oba's correction (Phys. Rev. B 89, 195205), and count from that method's own band edges. The ions beyond the cell are added, as a second vibration that a point charge displaces, to the relaxation energies, Huang–Rhys factors, light, barriers and cross-sections. Cross-sections follow Alkauskas, Yan and Van de Walle (Phys. Rev. B 90, 075202), on each method's anharmonic curves. All take HSE06's electron–phonon coupling with the bands within 26 meV of the edge, uncorrected for the cell's charge, and a point charge's Sommerfeld factor at HSE06's harmonic mean mass. That analysis is by our own code. There is no spin–orbit coupling, dispersion term, vibrational entropy or narrowing of the gap by vibrations.", "lab_check": {"result": "This kind missed most of the marks that were set before it was compared with measurements. Only its levels passed. The figures are HSE06's, mostly for Si, Ge and GaN, and no gate oxide or silicon nitride was checked.", "levels": "Passed in HSE06 and DD-r²SCAN, and missed in the other two. 55 of 57 were found, and missed by 0.13 eV on average (10% of the gap), and by up to 0.67. DD-r²SCAN's missed by 0.13, HISS's by 0.18 and r²SCAN's by 0.28. Differences within a host missed by 0.14 eV, which is 90% of their mean size, though those over 0.2 eV had the right sign in 93% of pairs. The only three in oxides (Ga₂O₃ and ZnO) were all about 0.4 eV too shallow (34 to 71% of their depth). HSE06's gaps of GaN and AlN are 8% too narrow, and the other hybrids' 5 to 16% too wide. Oxides' gaps may be further off.", "relaxation_energies": "Missed. 20 were too large by 0.17 eV on average (53% of the measured mean), as an offset and not a factor, and the other hybrids' were larger still. In GaN about 0.07 eV of that comes from how the measured ones are defined. Changes within a host were good to 28%, and those over 0.1 eV had the right sign in 96% of pairs. Ten phonon energies were 37% too low, largely as they leave out the ions beyond the cell.", "light": "Missed. All 16 energies were too low, by 0.45 eV on average (17%; DD-r²SCAN's missed by 12% and HISS's by 11%) and by up to 1.3 in ZnO, though changes over 0.2 eV within a host all had the right sign. Ten widths in GaN were within 11% on average, but their order was unreliable.", "cross_sections": "Missed badly. 30 of 44 got a value. The 16 that release under three times their relaxation energy were off by a median factor of 10, and by up to 10⁵. The other 14 were off by a median factor of about 6,000, and by up to 10¹⁰ or more, nearly all too low, as were all 7 at attractive centres.", "barriers": "Missed. The cross-sections' own had a value for only 11, which missed by 0.02 eV on average, or as much as their size. Of the 16 classical barriers on the curves, 8 were under 0.1 eV, and the rest were 0.12 to 2.3 eV. So a high barrier or a small cross-section here doesn't show that the real capture is slow."}, "known_error": "A random sample, of 69 levels of 25 defects, was repeated in HSE06 in a cell about twice as large, at one k-point. In gaps over 2 eV the levels moved by 0.3% of the gap on average, the relaxation energies by 1.5% of their mean and the barriers by 5% of theirs. In narrower gaps those were 1.3%, 7% and 27%, the last mostly in a few cases. Cross-sections typically moved under twofold, but at worst by over 10⁵ (in Ge). By the later, fuller set of those repeats, about one in nine distances between the minima, and one in seven Huang–Rhys factors, moved by 10% or more. Searching 26 crossings in all coordinates changed their barriers by about 20% of their mean, and lowered 5 by over 0.1 eV. In a small cell, VASP's HSE06 repeated 172 sums of the two relaxation energies to 0.3% of their mean in the wider gaps, and to 0.5% in the narrower. In one more it ended in another electronic state, and was 55% higher. A barrier that rests on an extended curve is rough. Searching 61 defects again, with three times the random moves, found a lower state at 7 of their 183 stable charges (4%).", "definitions": "Q is the mass-weighted distance along the straight line from the higher charge's minimum (x = 0) to the lower's (x = 1). A charge's relaxation energy is its energy at the other's structure above its own minimum. Its phonon energy is from the cell's curvature along Q about that minimum, and its Huang–Rhys factor counts the phonons in its relaxation. A barrier on the curves is the least classical energy at which the two states meet, with the carrier at its band's edge. Tunnelling or a crossing off the line can make a real activation energy far lower, and a repulsive centre's field adds to it. Marcus's is (released − λ)²/4λ, for the mean relaxation energy λ, where the two are within twofold. A capture is inverted if it releases more than the final charge's relaxation energy. Light's energies are vertical ones, between the level and that band's edge. They're given where they lie in the gap and both charges keep the carrier on the defect, and don't show that it glows. A width is at half height, for a Gaussian. It takes one vibration along the line for all those in the cell, and so is narrower than they would give wherever soft and stiff ones both take part. A cross-section is for direct capture by many phonons alone, into one final structure, and is the coefficient over √(3kT/m), with the density-of-states mass. It leaves out capture through excited or hydrogen-like states, other vibrations, Auger capture and light, so a real one can be far larger. The carrier is taken to be in its band, though many oxides trap holes by themselves. A host's atom between the sites, with an empty site beside it, has sometimes just swung aside by about 1 Å, with its bonds whole. A small v is a vacancy.", "notes_with_values_in_HSE06_unless_they_name_another_method": ["Some of these results are doubtful; see the notes after them."], "band_gap_eV": {"HSE06": 3.21, "DD-r²SCAN": 3.69, "HISS": 4.06, "r²SCAN": 2.36}, "level_above_valence_band_eV": {"HSE06": 0.23, "DD-r²SCAN": 0.2, "HISS": 0.49, "r²SCAN": -0.51}, "distance_between_the_minima_u½Å": {"HSE06": 5.96, "DD-r²SCAN": 5.93, "HISS": 5.89, "r²SCAN": 6.01}, "longest_move_of_an_atom_Å": {"HSE06": 1.08, "DD-r²SCAN": 1.09, "HISS": 1.09, "r²SCAN": 1.09}, "part_of_each_relaxation_energy_from_ions_beyond_the_cell_eV": 0.14, "states": [{"charge": 2, "net_spin_μB": 0, "structure_in_HSE06": "One O lies on a 4-fold site of N, with 4 Ga at 1.99 to 2.05 Å and 1 F at 2.35 Å. One F lies between the sites, with 1 N at 1.48 Å and 1 Ga at 1.93 Å. Those two atoms are 2.35 Å apart. Of the host's other atoms, these have drawn together: Ga–N from 3.23 to 2.30 Å. Of the host's other atoms, these have drawn apart: Ga–N from 1.95 to 3.25 Å.", "relaxation_is_a_rough_one_from_an_extended_curve_in": "HSE06 and DD-r²SCAN", "relaxation_energy_eV": {"HSE06": 1.51, "DD-r²SCAN": 1.44, "HISS": 1.95, "r²SCAN": 0.67}, "phonon_energy_meV": {"HSE06": 27, "DD-r²SCAN": 27, "HISS": 29, "r²SCAN": 24}, "Huang_Rhys_factor": {"HSE06": 52.0, "DD-r²SCAN": 50.0, "HISS": 63.0, "r²SCAN": 24.0}}, {"charge": 1, "net_spin_μB": 1, "structure_in_HSE06": "One O lies on a 4-fold site of N, with 4 Ga at 1.94 to 2.14 Å and 1 F at 2.32 Å. One F lies between the sites, with 3 Ga at 1.84 to 2.38 Å, 1 N at 2.18 Å and 1 O at 2.32 Å. Those two atoms are 2.32 Å apart. Of the host's other atoms, these have drawn apart: Ga–N from 1.95 to 3.00 Å.", "relaxation_is_a_rough_one_from_an_extended_curve_in": "HSE06, DD-r²SCAN, HISS and r²SCAN", "relaxation_energy_eV": {"HSE06": 3.74, "DD-r²SCAN": 3.71, "HISS": 4.12, "r²SCAN": 3.11}, "phonon_energy_meV": {"HSE06": 32, "DD-r²SCAN": 33, "HISS": 34, "r²SCAN": 31}, "Huang_Rhys_factor": {"HSE06": 110.0, "DD-r²SCAN": 110.0, "HISS": 120.0, "r²SCAN": 96.0}}], "electron_capture": {"reaction": "O_N–F_i(+2) + e⁻ → O_N–F_i(+1)", "centre": "attractive", "energy_released_eV": {"HSE06": 2.99, "DD-r²SCAN": 3.49, "HISS": 3.57, "r²SCAN": 2.87}, "barrier_rests_on_an_extended_curve_in": "HSE06, DD-r²SCAN, HISS and r²SCAN", "barrier_on_the_curves_eV": {"HSE06": 0.04, "DD-r²SCAN": 0.0, "HISS": 0.02, "r²SCAN": 0.01}, "no_cross_section": "No usable electron–phonon coupling was obtained."}, "hole_capture": {"reaction": "O_N–F_i(+1) + h⁺ → O_N–F_i(+2)", "centre": "repulsive", "energy_released_eV": {"HSE06": 0.23, "DD-r²SCAN": 0.2, "HISS": 0.49, "r²SCAN": -0.51}, "no_cross_section": "No usable electron–phonon coupling was obtained."}, "agreement_between_methods": {"the_level_lies": {"in the gap's lower half": "HSE06, DD-r²SCAN and HISS", "outside the gap": "r²SCAN"}, "the_lower_barrier_on_the_curves_is": {"the electron's": "HSE06, DD-r²SCAN, HISS and r²SCAN"}, "the_electron's_capture_is": {"not inverted": "HSE06, DD-r²SCAN, HISS and r²SCAN"}, "the_hole's_capture_is": {"not inverted": "HSE06, DD-r²SCAN, HISS and r²SCAN"}, "range_of_λ_among_the_hybrids_as_percent_of_its_mean": 17}, "atoms_in_HSE06": {"orbital_that_takes_the_carrier": "By Löwdin's projections at x = 0.5 and one k-point, which can make like atoms differ, it has 62% on N1 (mostly p), 16% on F1 (mostly p) and 7% on N3 (mostly p), and 3% on the half of the atoms that is furthest from the defect.", "bonds_and_near_distances_that_change_most_Å_from_+2_to_+1": ["Ga4–F1 2.994 → 2.177", "N1–F1 1.476 → 2.183", "Ga1–N2 2.296 → 2.710", "Ga1–Ga7 2.706 → 2.892", "Ga1–Ga6 2.706 → 2.889", "Ga1–F1 1.934 → 1.837"], "columns": "atom | place at x = 0, in Å from the defect's middle | move to x = 1, in Å | moments at x = 0 and 1, in μB | Bader charges likewise", "nearest_atoms": ["O1 | -0.01 0.72 -0.93 | -0.10 0.03 -0.04 | 0.00 0.00 | -1.34 -1.36", "F1 | 0.01 -0.72 0.93 | 1.00 0.33 -0.22 | 0.00 0.06 | -0.55 -0.81", "N1 | -0.01 -1.18 2.33 | -0.06 -0.06 0.06 | 0.00 0.71 | -0.81 -1.24", "Ga1 | -0.01 -1.27 -0.93 | 0.06 0.05 0.32 | 0.00 0.01 | 1.79 1.80", "Ga2 | -0.01 0.74 -2.92 | -0.02 -0.03 0.01 | 0.00 0.00 | 1.72 1.73", "Ga3 | -1.66 1.60 -0.09 | -0.02 0.01 -0.03 | 0.00 0.00 | 1.73 1.73", "Ga4 | 1.63 1.60 -0.08 | 0.00 -0.03 0.04 | 0.00 0.00 | 1.73 1.76", "Ga5 | -0.01 0.80 2.69 | 0.02 -0.10 -0.11 | 0.00 0.01 | 1.72 1.73", "N2 | -0.01 -1.20 -3.22 | 0.01 0.00 -0.09 | 0.00 0.00 | -1.72 -1.71", "Ga6 | -1.72 -2.18 -2.82 | 0.08 0.05 0.06 | 0.00 0.00 | 1.69 1.69", "Ga7 | 1.70 -2.18 -2.82 | -0.05 0.01 0.00 | 0.00 0.00 | 1.69 1.70", "N3 | -1.61 -2.12 4.50 | -0.02 -0.01 0.00 | 0.00 0.07 | -1.68 -1.66"]}, "curves_in_HSE06": {"columns": "x | Q in u½Å | the cell's energy in eV above its own minimum, of O_N–F_i(+2) | of O_N–F_i(+1). Brackets mark a point that the curve leaves out, as one charge's electrons are changing their state there or before it, and a dash one that wasn't obtained.", "points": ["-1.00 | -5.98 | 2.730 | (5.792)", "-0.73 | -4.33 | 1.315 | (4.388)", "-0.45 | -2.67 | 0.545 | (3.625)", "-0.20 | -1.22 | 0.130 | (3.214)", "0.00 | 0.00 | 0.000 | (3.072)", "0.10 | 0.60 | 0.033 | (2.903)", "0.20 | 1.19 | 0.132 | 2.383", "0.30 | 1.79 | 0.285 | 1.851", "0.40 | 2.38 | 0.474 | 1.371", "0.50 | 2.98 | 0.679 | 0.961", "0.60 | 3.58 | 0.876 | 0.624", "0.70 | 4.17 | 1.045 | 0.358", "0.80 | 4.77 | 1.171 | 0.164", "0.90 | 5.37 | 1.257 | 0.042", "1.00 | 5.96 | (1.327) | 0.000", "1.18 | 7.06 | (1.522) | 0.158", "1.35 | 8.07 | (1.912) | 0.625", "1.52 | 9.05 | (2.590) | 1.426", "1.68 | 10.01 | (3.648) | 2.629"]}, "host_crystal": {"primitive_cell_Å": ["3.1839 0.0000 0.0000", "-1.5920 2.7574 0.0000", "0.0000 0.0000 5.1846"], "supercell_matrix": [[3, -1, 1], [-2, -3, 2], [1, -2, -2]], "nearest_image_Å": 12.6, "means_over_directions_in_r²SCAN": {"optical_permittivity": 5.43, "static_permittivity": 9.95, "mean_longitudinal_optical_phonon_meV": 91}, "masses_of_one_band_and_valley_in_HSE06": {"electron": {"density_of_states": 0.2, "harmonic_mean": 0.2}, "hole": {"density_of_states": 1.4, "harmonic_mean": 0.51}}}, "notes_on_the_results": {"notes_with_values_in_HSE06_unless_they_name_another_method": ["The search for starts, in HSE06 or r²SCAN, met a state a little under its own lowest O_N–F_i(+2), at this charge or another, in which the host had rearranged further or another defect had formed. That state wasn't taken as a start.", "At the other charge's structure O_N–F_i(+2) has a lower electronic state than the one whose values are given: by 0.77 eV in HISS (net spin 2 μB) and 0.46 eV in r²SCAN (net spin 2 μB).", "O_N–F_i(+1) is never the lowest charge (a negative U), by at least 0.11 eV: +2 and 0 are equal at 0.12 eV from the valence band's edge.", "In the search for starts this pair at +2 lay above its separated parts at every Fermi level, so there it isn't bound, and would last only while they can't move.", "In HSE06 the carrier changes its orbital on the defect between the minima. The curves keep to one orbital, so barriers beyond that change are less sure.", "In HSE06, DD-r²SCAN, HISS and r²SCAN an atom moves by over 0.6 Å, so one straight vibration describes the change only roughly.", "In r²SCAN the level lies outside the gap, so one of the two charges would give up its carrier to a band.", "In r²SCAN the relaxation energy of O_N–F_i(+2) is from a calculated point that the curves leave out, where the carrier has partly spread. The extended curve passes above it, at 1.07 eV, since the spreading lowers that point and the extension can overshoot."]}, "run_times": ["HSE06 relaxation and search for lower electronic states in our DFT code, 3 runs (157 atoms): 21 to 32 s each on one H100.", "HSE06 in our DFT code: both charges' relaxations, the points of both curves, and the searches for lower electronic states (157 atoms): 250 s on one H100.", "HSE06 relaxation of the perfect supercell, and band edges in the primitive cell, in our DFT code (156 atoms): 16 s on one H200.", "DD-r²SCAN in our DFT code: both charges' relaxations, the points of both curves, and the searches for lower electronic states (157 atoms): 338 s on one H100.", "DD-r²SCAN relaxation of the perfect supercell, and band edges in the primitive cell, in our DFT code (156 atoms): 23 s on one H200.", "HISS in our DFT code: both charges' relaxations, the points of both curves, and the searches for lower electronic states (157 atoms): 413 s on one H100.", "HISS relaxation of the perfect supercell, and band edges in the primitive cell, in our DFT code (156 atoms): 27 s on one H200.", "r²SCAN in our DFT code: both charges' relaxations, the points of both curves, and the searches for lower electronic states (157 atoms): 1,258 s on 32 vCPUs (AMD EPYC 9755).", "r²SCAN relaxation of the perfect supercell, and band edges in the primitive cell, in our DFT code (156 atoms): 24 s on 32 vCPUs (AMD EPYC)."]}